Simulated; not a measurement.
{"formula": "GdGaGe2O7", "space_group": "P2_1/c", "property": "lattice thermal conductivity", "of": {"temperature_K": 300}, "method": {"name": "the phonons' Boltzmann equation with three-phonon, four-phonon and isotope scattering but none by spins, and wave-like tunnelling between branches, on forces from r²SCAN", "program": "The DFT code, phono3py 4.13 and FourPhonon 1.3, with our own scripts for the force constants", "known_error": "In our test of r²SCAN near 300 K on 44 crystals that are bonded in three dimensions, it lay typically 13% above single crystals' measured values and 50% above polycrystals', and one in ten was off by a factor of 2. None of those was a metal or a magnet, or held hydrogen."}, "notes": ["The crystal is taken as perfectly ordered, and any mixing of its elements on one kind of site, as in a solid solution, would usually lower the conductivity, and greatly if their masses differ widely.", "The conductivity is a mean over directions, for the perfect lattice as it is at 0 K, whether or not that survives to this temperature.", "The force constants were fitted to the forces in 70 randomly displaced supercells, with Born charges found by perturbation theory with PBEsol, on the crystal as relaxed in that.", "The forces are those of the ferromagnetic state that was calculated, at 0 K. Heat that the spins carry is left out, and so is their scattering of phonons. That scattering would lower the lattice's part, above all where the spins are disordered. In our test at 300 K, MnF₂, MnO and MnTe, and NiO and Fe₂O₃ with a U, came out at 0.7 to 1.4 times their measured conductivities, but Cr₂O₃ at 3.4 times.", "The strongest bonds set the cubic forces' share, which says little of a loosely held atom.", "The carriers' medians are weighted by the heat that each mode carries, and that of the free path needn't be the product of the other two. These medians follow whichever modes still carry the heat, so more scattering can raise them.", "Branches are counted from the lowest at each wavevector.", "The phonons' mesh has 105 wavevectors, and a listed mode's share of the heat is that of all its equivalent wavevectors together. The modes nearest Γ also stand for the longer waves that the mesh misses, so their shares, and those of the lowest frequencies, depend on the mesh.", "Tunnelling between branches is in the conductivity, and is left out of the shares of the heat and of the medians.", "An element's sites are numbered in the order in which the structure lists them.", "The heat capacity and the diffusivity too are the vibrations' alone.", "Wavevectors q are in the reciprocal axes of the conventional cell.", "The remaining notes are on the crystal's structure and ground state.", "The gap in r²SCAN is typically 20 to 30% too narrow, by our tests.", "r²SCAN can choose the wrong magnetic order, or give one to a crystal that really has none."], "caution": "The crystal's structure or ground state is in some doubt; see the notes after the results.", "values": {"conductivity_W_per_m_K": 4.4, "conductivity_by_axis_W_per_m_K": {"a": 3.9, "b": 5.3, "c": 3.9}, "principal_conductivities_W_per_m_K": [3.8, 4.2, 5.3], "isotopically_pure_conductivity_W_per_m_K": 4.4, "conductivity_in_100_nm_grains_W_per_m_K": 3.0, "conductivity_by_axis_within_one_100_nm_grain_W_per_m_K": {"a": 2.7, "b": 3.5, "c": 2.8}, "frequency_below_which_heat_is_carried_in_100_nm_grains_cm-1": {"50%": 61, "90%": 175}, "percent_of_heat_by_the_lowest_three_branches_in_100_nm_grains": 61, "lattice_thermal_diffusivity_mm2_per_s": 1.8, "isochoric_heat_capacity_MJ_per_m3_K": 2.51, "heat_carriers": {"median_free_path_nm": 48, "median_speed_km_per_s": 3.0, "median_lifetime_ps": 12, "percent_of_heat_capacity_that_carries_half_the_heat": 0.55}, "frequency_below_which_heat_is_carried_cm-1": {"50%": 55, "90%": 133}, "percent_of_heat_by_frequency_cm-1": {"0 to 25": 10, "25 to 50": 32, "50 to 75": 37, "75 to 100": 7, "100 to 125": 4, "125 to 150": 2, "150 to 175": 2, "175 to 200": 1, "200 to 225": 1, "over 225": 4}, "percent_of_heat_by_branch": {"1": 27, "2": 29, "3": 15, "4": 5, "5": 6, "6": 1, "7 to 132": 16}, "modes_that_carry_the_most_heat": [{"branch": 3, "at": "q = (0, 1/7, 0)", "equivalent_wavevectors": 2, "frequency_cm-1": 50, "speed_km_per_s": 6.6, "lifetime_ps": 20, "percent_of_heat": 4.5}, {"branch": 2, "at": "q = (0, 1/7, 0)", "equivalent_wavevectors": 2, "frequency_cm-1": 24, "speed_km_per_s": 3.3, "lifetime_ps": 80, "percent_of_heat": 4.4}, {"branch": 1, "at": "q = (0, 1/7, 0)", "equivalent_wavevectors": 2, "frequency_cm-1": 22, "speed_km_per_s": 3.0, "lifetime_ps": 72, "percent_of_heat": 3.4}, {"branch": 5, "at": "q = (0, 1/7, 1/3)", "equivalent_wavevectors": 4, "frequency_cm-1": 74, "speed_km_per_s": 5.3, "lifetime_ps": 10, "percent_of_heat": 3.4}, {"branch": 2, "at": "q = (0, 0, 1/3)", "equivalent_wavevectors": 2, "frequency_cm-1": 31, "speed_km_per_s": 3.1, "lifetime_ps": 42, "percent_of_heat": 3.2}, {"branch": 2, "at": "q = (1/5, 0, 0)", "equivalent_wavevectors": 2, "frequency_cm-1": 32, "speed_km_per_s": 2.9, "lifetime_ps": 43, "percent_of_heat": 3.0}, {"branch": 1, "at": "q = (0, 0, 1/3)", "equivalent_wavevectors": 2, "frequency_cm-1": 30, "speed_km_per_s": 3.8, "lifetime_ps": 25, "percent_of_heat": 2.9}, {"branch": 2, "at": "q = (1/5, 1/7, −1/3)", "equivalent_wavevectors": 4, "frequency_cm-1": 45, "speed_km_per_s": 3.4, "lifetime_ps": 18, "percent_of_heat": 2.5}], "heat_capacity_weighted_anharmonic_linewidth_percent_of_frequency": 1.7, "cubic_forces_at_classical_thermal_displacements_percent_of_harmonic": 14, "four_phonon_percent_of_heat_carrying_phonons_scattering": 5, "tunnelling_percent_of_conductivity": 11}, "structure": {"cell": {"a": 7.182, "b": 6.57, "c": 12.785, "beta": 117.65}, "sites": [["Gd", "4e", 0.2397, 0.1454, 0.4739], ["Ga", "4e", 0.2112, 0.1004, 0.7309], ["Ge", "4e", 0.2162, 0.6576, 0.4579], ["Ge", "4e", 0.2997, 0.5888, 0.7223], ["O", "4e", 0.011, 0.6616, 0.9231], ["O", "4e", 0.1509, 0.6881, 0.1868], ["O", "4e", 0.2103, 0.0526, 0.8736], ["O", "4e", 0.2172, 0.1109, 0.2805], ["O", "4e", 0.2557, 0.5008, 0.5793], ["O", "4e", 0.4115, 0.6726, 0.9801], ["O", "4e", 0.4286, 0.1225, 0.6903]], "relaxed_in": "r²SCAN", "starting_structure": "a calculated one from the Materials Project"}, "ground_state": {"method": "r²SCAN", "program": "dft", "energy_above_hull_meV_per_atom": 2, "magnetic_order": "ferromagnetic", "kind_of_order_is_decided_in_this_method": false}, "notes_on_the_results": {"notes": ["The direction of the lowest principal value lies 27° from a.", "The conductivity would be 5% higher without four-phonon scattering, and unchanged in the relaxation-time approximation.", "Our own correction for the longest sound waves, which phono3py's mesh samples poorly, gives 18% of the conductivity.", "The grains' walls are taken to scatter every phonon. The conductivity in grains includes 0.51 W/(m K) of tunnelling, which was calculated again with the walls' scattering added to the modes' widths. The values by axis within one grain include tunnelling.", "Tunnelling isn't calculated again for the mean values without four-phonon scattering and with one isotope of each element, but is held at 0.51 W/(m K).", "By the fitted force constants, the lowest optical mode at Γ is 78 cm⁻¹, moving the atoms mostly along a, with 71% of its kinetic energy on Gd, 15% on Ge (15% on Ge1) and 11% on O; and the lowest mode of the waves that double the cell, at q = (0, 0, 1/2), is 44 cm⁻¹, moving the atoms mostly along a, with 36% of its kinetic energy on Gd, 28% on Ge (14% on Ge2 and 14% on Ge1), 22% on O and 14% on Ga. A mode can be low because its atoms are heavy, so these shares needn't show which atom is held most loosely.", "A separate calculation of its harmonic spectrum, by frozen waves, found no imaginary mode at its own wavevectors.", "The remaining notes are on the crystal's structure and ground state.", "The magnetic order is undecided, since the lowest states are too close to rank with confidence."]}, "run_times": {"this_property": ["Drawing of randomly displaced supercells: 6 s on 4 vCPUs (AMD EPYC).", "r²SCAN single point, 74 runs (spin-polarised): from 26 s (132 atoms, 2 k-points) to 6.5 min (220 atoms, 2 k-points) on 16 vCPUs, summing to 97 min.", "PBEsol single point, 2 runs (44 atoms, spin-polarised): 15 s (18 k-points) and 30 s (90 k-points) on 16 vCPUs (AMD EPYC).", "PBEsol relaxation (44 atoms, 18 k-points, spin-polarised, 6 steps): 22 s on 16 vCPUs (AMD EPYC).", "PBEsol single point with band energies, 3 runs (44 atoms, 90 k-points, spin-polarised): from 32 s (bands at 10 k-points) to 71 s (bands at 73 k-points) on 16 vCPUs (AMD EPYC), summing to 2.3 min.", "PBEsol DFPT permittivity and Born charges with their ground state (44 atoms, 18 k-points, further k-points of its own for the field's response, spin-polarised): 2.5 min on 16 vCPUs (Intel Xeon).", "phono3py and FourPhonon, phonon Boltzmann transport with three-phonon scattering and randomly sampled four-phonon processes, after a fit of force constants to given forces (44 atoms, 105 three-phonon q-points): 20 min on 16 vCPUs (AMD EPYC).", "Together these used 33 vCPU-hours."]}}